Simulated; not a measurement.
{"what": "The passage of one Hf atom through monolayer InSe with no defect.", "series": ["Metals through monolayer InSe with no defect (the metal changes)", "Hf through openings in monolayer InSe (the opening changes)", "Hf through sheets with no defect (the sheet changes)"], "method": "Plane-wave PAW DFT in our DFT code, with a smooth cutoff about 450 eV, Gaussian smearing of 0.01 eV, a dipole correction and a search for lower electronic states at each minimum and top. Structures, and every value that names no other method, are from r²SCAN+rVV10 on Γ alone, at its own lattice constant. The values of HSE06+rVV10, rev-vdW-DF2, RPBE are single points at those structures, and not their own minima or saddles. HSE06's rVV10 has our DFT code's own fitted damping. RPBE has no dispersion. Each value under energies includes the change that r²SCAN+rVV10 gave on a Γ-centred 3×3 k-mesh. The periodic cell is neutral, with one guest, and the sheet free-standing, with no substrate, metal film or field. Energies are static, with no zero-point or thermal terms, and with collinear spin and no spin–orbit coupling.", "search": "The learned potential PET-MAD-S 1.6 proposed the structures: it dropped the atom on up to ten spots of each face (or of one, where they're alike) and put it at 16 random places in the sheet, all within 2.9 Å of the cell's middle, and relaxed 3 ways through, of which 3 had their minima relaxed in DFT. The minima and tops given here were then relaxed in r²SCAN+rVV10, with every atom free and the cell fixed, the tops by a climbing elastic band. The atom was also dropped on any of the usual sites that those lacked in r²SCAN+rVV10 itself. The path is the lowest over all those hops, which may be joined through copies by symmetry. Hops that looked far lower than the highest weren't climbed. No path was tried on which the atom stays behind in place of one of the sheet's, so a lower route may exist.", "lab_check": "The barriers are unchecked, as we found no measured one for a metal's passage through a known opening. Against related measurements, mostly on supported sheets or bulk crystals, r²SCAN+rVV10 missed two of our marks. Taking a top under the free atom's energy plus 0.3 eV as passable, it gave 4 of 5 reported outcomes (3 of them inferred with DFT's help), but not the only one that was blocked, Au at bilayer silica. For K on graphene it gave a binding 46% (0.46 eV) stronger, and a height just over 7% lower, than those on graphite, against marks of 25% and 7%. It met our marks on 6 bond lengths in graphene's holes (1.2% off on average; 4 are EXAFS fits of N-doped carbon powders) and on adatoms' sites and magnetism (5 of 6 right, but not Co's site).", "known_errors": "The search can miss a lower path or minimum. A second one, with other random starts and twice the effort, moved 5 of 58 random cases' barriers by over 0.1 eV: one down by 0.4 eV (53%), and four up by 8 to 14%. Another learned potential led DFT to a barrier over 0.1 eV lower in 2 of 27 (by 4 to 5%), and to such a deeper minimum in 1 of 28 (by 7% of its binding). Cells about twice as large moved 10 barriers by 0.05 eV on average (1.5% of their mean, but 45% of the smallest), and their binding energies by up to 7%, though the cases that depend most on the k-mesh weren't among them. In 4 cases VASP, on the same structures, differed by up to 0.02 eV in the barrier (at most 8%) and up to 0.13 eV in the binding energy (29% of that one).", "definitions": "A minimum counts if the guest has pulled none of the sheet's atoms from its place, or else only where no other was found. A landing is the lowest such one that an atom dropped from that side relaxed into, which can lie within the sheet, or at which the proposed paths stopped at over 3.2 Å from the middle on that side, if the way from there has the same top. A barrier is the path's top over that landing, so it leaves out the energy to get away again afterwards. The binding energy is the free atom's and the empty sheet's, less that of the deepest minimum that counts, which needn't lie on the path. A height is over the sheet's middle plane, as that lies about the atom. The solid metal is hcp Hf. An atom is out of its place if it has lost over half of its bonds or, except at a landing, if the guest has taken its site. Such exchanges weren't searched for, and can lie much deeper.", "doubts": ["Some of these results are doubtful; see the notes after them."], "empty_sheet": {"cell": "In32Se32", "unstrained_lattice_constant_A": 4.007, "faces_are_alike": true, "widest_straight_channel_radius_to_the_nuclei_A": 2.31, "cell_moment_muB": {"r²SCAN+rVV10": 0.0, "HSE06+rVV10": 0.0, "rev-vdW-DF2": 0.0, "RPBE": 0.0}, "highest_filled_and_lowest_empty_level_from_the_upper_vacuum_eV": {"r²SCAN+rVV10": [-6.32, -4.19], "HSE06+rVV10": [-6.59, -4.11]}}, "free_atom_moment_muB": {"r²SCAN+rVV10": 2.0, "HSE06+rVV10": 2.0, "rev-vdW-DF2": 2.0, "RPBE": 2.0}, "energies": {"barrier_from_above_eV": {"r²SCAN+rVV10": 1.27, "HSE06+rVV10": 1.08, "rev-vdW-DF2": 1.21, "RPBE": 1.34}, "binding_energy_eV": {"r²SCAN+rVV10": 4.65, "HSE06+rVV10": 4.53, "rev-vdW-DF2": 4.75, "RPBE": 4.24}, "top_over_the_free_atom_eV": {"r²SCAN+rVV10": -3.38, "HSE06+rVV10": -3.44, "rev-vdW-DF2": -3.55, "RPBE": -2.9}, "deepest_minimum_over_the_solid_metal_eV": {"r²SCAN+rVV10": 2.04}, "top_over_the_solid_metal_eV": {"r²SCAN+rVV10": 3.31}}, "agreement": {"barrier_from_above": "The 4 functionals span 0.26 eV (20% of r²SCAN+rVV10's value), and agree on the sign.", "binding_energy": "The 4 functionals span 0.51 eV (11% of r²SCAN+rVV10's value), and agree on the sign.", "top_over_the_free_atom": "The 4 functionals span 0.65 eV (19% of r²SCAN+rVV10's value), and agree on the sign."}, "rates": {"about": "log₁₀ of the passages a second of an atom at the upper landing, by Arrhenius's law with an assumed, and not calculated, attempt frequency of 10¹³ per second. It leaves out getting away on the far side, and the atom's leaving by easier ways.", "at_100_C": {"r²SCAN+rVV10": -4.2, "HSE06+rVV10": -1.6, "rev-vdW-DF2": -3.3, "RPBE": -5.1, "spread_in_decades": 3.5}, "at_400_C": {"r²SCAN+rVV10": 3.5, "HSE06+rVV10": 4.9, "rev-vdW-DF2": 3.9, "RPBE": 3.0, "spread_in_decades": 1.9}}, "landing_from_above": {"height_A": 3.12, "nearest_neighbours_A": {"Se": [2.41, 2.7, 2.7], "In": [2.85, 2.86, 3.33]}, "guest_hirshfeld_moment_muB": 0.0, "guest_bader_charge_e": 1.6, "sheet_bonds_opened": ["In–Se from 2.64 to 4.11 Å", "In–Se from 2.64 to 4.10 Å"], "largest_move_of_a_sheet_atom_A": 1.8, "cell_moment_muB": {"r²SCAN+rVV10": 0.0, "HSE06+rVV10": 0.0, "rev-vdW-DF2": 0.0, "RPBE": 0.0}, "highest_filled_and_lowest_empty_level_from_the_upper_vacuum_eV": {"r²SCAN+rVV10": [-5.5, -4.2], "HSE06+rVV10": [-5.7, -4.12]}}, "top_of_the_path": {"height_A": 0.0, "nearest_neighbours_A": {"Se": [2.68, 2.68], "In": [2.82, 2.82, 3.02, 3.02, 3.21, 3.22]}, "guest_hirshfeld_moment_muB": 0.0, "guest_bader_charge_e": 1.46, "sheet_bonds_opened": ["In–In from 2.79 to 3.79 Å", "In–In from 2.79 to 3.47 Å"], "largest_move_of_a_sheet_atom_A": 0.82, "cell_moment_muB": {"r²SCAN+rVV10": 0.0, "HSE06+rVV10": 0.0, "rev-vdW-DF2": 0.0, "RPBE": 0.0}, "highest_filled_and_lowest_empty_level_from_the_upper_vacuum_eV": {"r²SCAN+rVV10": [-5.37, -4.44], "HSE06+rVV10": [-5.59, -4.33]}, "energy_of_bending_the_sheet_alone_eV": 4.11}, "lower_minimum_with_an_atom_of_the_sheet_out_of_its_place": {"under_the_deepest_that_counts_eV": 0.05, "height_A": 1.74, "from_the_axis_A": 2.3, "nearest_neighbours_A": {"Se": [2.54, 2.56, 2.56], "In": [2.89, 2.9]}, "sheet_bonds_opened": ["In–Se from 2.64 to 5.08 Å", "In–Se from 2.64 to 3.69 Å", "In–Se from 2.64 to 4.14 Å", "In–Se from 2.64 to 4.38 Å"], "sheet_bonds_made": ["In–Se from 4.68 to 2.65 Å"]}, "path": {"about": "From above to below, in r²SCAN+rVV10, without the finer mesh. Energies count from the landing from above, and the images' include the smearing's entropy.", "steps": [{"minimum_eV": 0.0, "height_A": 3.12, "nearest_neighbours_A": {"Se": [2.41, 2.7, 2.7], "In": [2.85, 2.86, 3.33]}}, {"hop": "climbed", "top_eV": 0.93, "images_height_A": [3.12, 3.16, 3.13, 3.05, 1.96, 1.89], "images_eV": [0.0, 0.93, 0.08, 0.61, 0.46, 0.67], "images_cell_moment_muB": [0, 0, 0, 0, 0, 0], "its_dips_relaxed": [{"minimum_eV": 0.0, "height_A": 3.12, "nearest_neighbours_A": {"Se": [2.41, 2.7, 2.7], "In": [2.86, 2.86, 3.32]}}, {"minimum_eV": 0.46, "height_A": 1.93, "nearest_neighbours_A": {"Se": [2.46, 2.6, 2.71], "In": [2.86, 2.91, 3.03, 3.32]}}]}, {"minimum_eV": 0.67, "height_A": 1.89, "nearest_neighbours_A": {"Se": [2.47, 2.67, 2.72], "In": [2.76, 2.83, 3.05]}}, {"hop": "climbed", "top_eV": 1.16, "images_height_A": [1.89, 1.7, 1.62, 1.79, 1.78, 1.44, 1.08, 0.69, 0.42], "images_eV": [0.67, 0.87, 1.1, 0.39, 0.47, 1.16, 1.03, 0.95, 0.74], "images_cell_moment_muB": [0, 0, 0, 0, 0, 0, 0, 0, 0], "its_dips_relaxed": [{"minimum_eV": -0.05, "height_A": 1.74, "nearest_neighbours_A": {"Se": [2.55, 2.56, 2.57], "In": [2.89, 2.9]}}]}, {"minimum_eV": 0.74, "height_A": 0.42, "nearest_neighbours_A": {"Se": [2.63, 2.72, 2.79], "In": [2.78, 2.88, 2.9, 3.04, 3.37]}}, {"hop": "climbed", "top_eV": 1.24, "images_height_A": [0.42, 0.38, 0.24, 0.05, 0.0, -0.14, -0.32, -0.42], "images_eV": [0.74, 0.83, 1.06, 1.23, 1.24, 1.18, 0.93, 0.74], "images_cell_moment_muB": [0, 0, 0, 0, 0, 0, 0, 0]}, {"minimum_eV": 0.74, "height_A": -0.42, "nearest_neighbours_A": {"Se": [2.63, 2.72, 2.79], "In": [2.78, 2.88, 2.9, 3.03, 3.37]}}, {"hop": "a copy of another by symmetry", "top_eV": 1.16, "images_height_A": [-0.42, -0.69, -1.08, -1.44, -1.78, -1.79, -1.62, -1.7, -1.89], "images_eV": [0.74, 0.95, 1.03, 1.16, 0.47, 0.39, 1.1, 0.87, 0.67], "images_cell_moment_muB": [0, 0, 0, 0, 0, 0, 0, 0, 0], "its_dips_relaxed": [{"minimum_eV": -0.05, "height_A": -1.74, "nearest_neighbours_A": {"Se": [2.55, 2.56, 2.57], "In": [2.89, 2.9]}}]}, {"minimum_eV": 0.67, "height_A": -1.89, "nearest_neighbours_A": {"Se": [2.47, 2.67, 2.72], "In": [2.76, 2.83, 3.05]}}, {"hop": "a copy of another by symmetry", "top_eV": 0.93, "images_height_A": [-1.89, -1.96, -3.05, -3.13, -3.16, -3.12], "images_eV": [0.67, 0.46, 0.61, 0.08, 0.93, 0.0], "images_cell_moment_muB": [0, 0, 0, 0, 0, 0], "its_dips_relaxed": [{"minimum_eV": 0.0, "height_A": -3.12, "nearest_neighbours_A": {"Se": [2.41, 2.7, 2.7], "In": [2.86, 2.86, 3.32]}}, {"minimum_eV": 0.46, "height_A": -1.93, "nearest_neighbours_A": {"Se": [2.46, 2.6, 2.71], "In": [2.86, 2.91, 3.03, 3.32]}}]}, {"minimum_eV": 0.0, "height_A": -3.12, "nearest_neighbours_A": {"Se": [2.41, 2.7, 2.7], "In": [2.85, 2.86, 3.33]}}], "higher_paths_tops_eV": [1.38, 1.38, 1.38]}, "structures": {"about": "Cartesian positions in Å, from r²SCAN+rVV10, of the guest and of 24 of the sheet's atoms about its way.", "cell": [[16.03, 0.0, 0.0], [-8.015, 13.882, 0.0], [0.0, 0.0, 19.0]], "empty": ["In 0.00 2.31 1.39", "In 0.00 2.31 -1.39", "Se 2.00 1.16 2.67", "Se 2.00 1.16 -2.67", "Se 0.00 4.63 2.67", "Se 0.00 4.63 -2.67", "In 2.00 -1.16 1.39", "In 2.00 -1.16 -1.39", "Se 4.01 -2.31 2.67", "Se 4.01 -2.31 -2.67", "In 4.01 2.31 1.39", "In 4.01 2.31 -1.39", "Se -4.01 -2.31 2.67", "Se -4.01 -2.31 -2.67", "In -4.01 2.31 1.39", "In -4.01 2.31 -1.39", "Se -2.00 1.16 2.67", "Se -2.00 1.16 -2.67", "In 0.00 -4.63 1.39", "In 0.00 -4.63 -1.39", "In -2.00 -1.16 1.39", "In -2.00 -1.16 -1.39", "Se 0.00 -2.31 2.67", "Se 0.00 -2.31 -2.67"], "landing_from_above": ["Hf 0.74 0.42 2.99", "In 0.27 2.52 1.11", "In -0.06 2.40 -1.64", "Se 2.43 1.38 4.41", "Se 1.99 1.15 -2.76", "Se -0.05 4.68 2.61", "Se 0.01 4.74 -2.88", "In 2.31 -1.03 1.10", "In 2.05 -1.26 -1.65", "Se 4.02 -2.38 2.60", "Se 4.11 -2.36 -2.88", "In 3.44 1.99 1.85", "In 3.79 2.19 -1.06", "Se -3.94 -2.27 2.64", "Se -4.01 -2.31 -2.68", "In -4.01 2.36 1.34", "In -4.01 2.29 -1.46", "Se -1.84 1.16 2.65", "Se -2.07 1.14 -2.82", "In 0.04 -4.64 1.34", "In -0.02 -4.61 -1.46", "In -1.98 -1.15 1.29", "In -1.97 -1.14 -1.50", "Se 0.08 -2.18 2.67", "Se -0.05 -2.37 -2.83"], "top_of_the_path": ["Hf -0.40 0.79 0.00", "In 0.56 2.64 1.90", "In 0.57 2.64 -1.89", "Se 2.37 1.33 3.33", "Se 2.37 1.33 -3.34", "Se 0.04 4.94 2.97", "Se 0.04 4.94 -2.97", "In 1.51 -0.77 1.74", "In 1.51 -0.76 -1.73", "Se 3.74 -2.16 2.47", "Se 3.74 -2.16 -2.47", "In 3.99 2.21 1.43", "In 3.99 2.21 -1.44", "Se -4.12 -2.41 2.65", "Se -4.12 -2.41 -2.65", "In -4.07 2.30 1.38", "In -4.07 2.30 -1.38", "Se -1.91 0.94 2.21", "Se -1.91 0.94 -2.21", "In 0.04 -4.67 1.42", "In 0.04 -4.66 -1.41", "In -1.96 -1.62 1.46", "In -1.96 -1.62 -1.46", "Se -0.12 -2.59 3.02", "Se -0.12 -2.59 -3.02"]}, "notes_on_the_results": {"doubts": ["At the landing from above the guest has pulled one of the sheet's atoms from its place, so the opening has changed."]}, "run_times": ["relaxation with r²SCAN+rVV10 in our DFT code (4 atoms): 9 s on 8 vCPUs (AMD EPYC).", "starting structures, relaxed by the learned potential PET-MAD-S 1.6 (64 atoms): 29 s on 4 vCPUs (AMD EPYC).", "r²SCAN+rVV10 relaxations in our DFT code, with searches for lower electronic states, 34 runs (64 to 65 atoms): 48 to 1,528 s each on 16 vCPUs (AMD EPYC, AMD EPYC 9755, Intel Xeon).", "a search for resting places and paths, by the learned potential PET-MAD-S 1.6 (65 atoms): 573 s on 8 vCPUs (Intel Xeon).", "r²SCAN+rVV10 climbing elastic band in our DFT code, with a search for lower electronic states at its top, 16 runs (65 atoms): 492 to 2,217 s each on 16 vCPUs (AMD EPYC, Intel Xeon).", "single points in our DFT code, with searches for lower electronic states, by r²SCAN+rVV10, rev-vdW-DF2, RPBE, 4 runs (1 to 65 atoms): 75 to 921 s each on 16 vCPUs (AMD EPYC, Intel Xeon).", "HSE06+rVV10 single point in our DFT code, started from r²SCAN+rVV10's, with searches for lower electronic states, 2 runs (65 atoms): 30 to 31 s each on one H100.", "single points in our DFT code, with searches for lower electronic states, by r²SCAN+rVV10 (64 atoms): 66 s on 16 vCPUs (AMD EPYC).", "HSE06+rVV10 single point in our DFT code, started from r²SCAN+rVV10's, with searches for lower electronic states, 2 runs (1 to 64 atoms): 18 to 27 s each on one H200.", "r²SCAN+rVV10 relaxation of the solid metal in our DFT code (2 atoms): 29 s on 8 vCPUs (AMD EPYC)."]}